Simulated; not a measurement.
{"material": "amorphous SiO₂/largely crystalline HfO₂ with an oxide layer of 75% Mo and 25% Ti", "family": "dipole layers between amorphous silica and largely crystalline hafnia", "design": {"dopant": "Mo", "codopant": "Ti", "share": 25}, "added_cations_1e14_per_cm2": {"Mo": 5.44, "Ti": 1.81}, "method": "Learned potentials made this structure. NEP89 quenched the two films, and PET-MAD relaxed them, and then, with every mass set to 25 u, melted the middle of the stack at 5000 K, held it at 3200 K for 4.5 ps, cooled it to 1400 K in 9 ps and then to 100 K, and relaxed it. r²SCAN at 500 eV (PAW, Γ point, dipole correction) then relaxed it for up to 12 steps, towards 0.12 eV/Å. Atoms tagged 0 stayed where the potentials put them, and those tagged 2 moved as one body. The undoped stacks' and crystalline oxides' values were calculated beforehand in the DFT code, with the same PAW files. A threshold shift is the vacuum step of a blank, which is the same stack with a layer of HfO₂, less this stack's.", "check_against_measurements": "This method missed its check: for six elements, differences between mean shifts were 0.32 V off, where 0.25 was allowed and predicting no change gives 0.44. That supports a large change's direction, and not its size. The other quantities are unchecked. No measured shift was compared for Mo. Measured with Ti alone, in other stacks: about +0.25 V for 1 nm of its oxide (Maeng et al., Applied Physics Letters 96, 082905, 2010).", "limits": "There is no silicon channel, gate metal or fixed charge, and the layer was put at the interface by hand. The potentials have no explicit long-range electrostatics. PET-MAD's energies favour large dipoles more than r²SCAN's do, so it probably exaggerates differences between layers. The slab's free faces can set its gap. The melt's height is fixed by an assumed volume for each oxide, which the added thickness mostly repeats.", "note": "This is one small glass. Its step scatters from glass to glass by 0.6 to 1.2 V, depending on the layer, so only the mean of many is a prediction. A state's shares are as the DFT code divides it among the atoms, and another division would give other shares.", "zero_of_the_shifts": "The blank only adds HfO₂ to HfO₂, which should shift nothing, yet its vacuum step lies 0.26 ± 0.05 V from that of the stack with no layer, for an unknown cause. So the zero of these shifts is unsure by about that much, and those from the blank were mostly more negative than the measured ones.", "threshold_shift_of_all_cells_V": {"mean": -0.298, "standard_error": 0.073, "cells": 119, "mean_from_the_stack_with_no_layer": -0.015}, "r2SCAN": {"vacuum_step_hafnia_less_silica_eV": -1.229, "slab_gap_eV": 2.719, "highest_filled_state_shares": {"O": 0.95, "Si": 0.0, "Hf": 0.05, "Ti": 0.0, "Mo": 0.0}, "lowest_empty_state_shares": {"O": 0.34, "Si": 0.0, "Hf": 0.03, "Ti": 0.16, "Mo": 0.47}, "threshold_shift_V": -0.379, "largest_force_left_eV_per_angstrom": 0.073, "dopants": {"Mo": {"effective_coordination_number": 4.07, "oxygen_bond_angstrom": 1.789, "share_of_its_oxygens_on_Si": 0.08, "share_of_its_oxygens_on_Hf": 0.69}, "Ti": {"effective_coordination_number": 5.08, "oxygen_bond_angstrom": 1.921, "share_of_its_oxygens_on_Si": 0.0, "share_of_its_oxygens_on_Hf": 0.82}}, "Si_O_Si_bridges": 46, "oxygens_on_one_Si": 4, "O_O_bonds": 0}, "structure_from_the_learned_potentials": {"cell_angstrom": [10.5, 10.5, 30.0], "elements": "O O O Si O Si O Si O O O Si Si O Si O Si O O Si O O O Si Si O O O Si Si O Si O Si O Si O Si O Si O O Si O Si O O O O Si O O O O O O O O O O Si O Si O Si O O O O O Si O Hf Hf O Hf O O O O O O Hf O Hf Hf O Hf O Hf O O O O O Hf Hf Hf O O Hf O Hf O O O O Hf Hf O O O Hf O O O Hf O O Hf O O O Hf O O O O O O Hf O Hf O O O Hf O O Hf O O Hf O Ti O O O O Mo O O O O O O O O Mo O O O O O O Mo O Mo Ti Mo O O Mo O", "tags": "111010011010001111101001000000111001010101100100101101010011110010001110222112122122121111221112111212121121212122121122212221212111212212121221111111111111111111111111111111", "positions_angstrom": [[2.44, 3.068, 9.774], [3.549, 1.336, 11.438], [4.575, 0.048, 9.573], [3.048, 6.274, 8.317], [5.618, 5.758, 9.641], [3.704, 4.766, 5.852], [3.866, 1.414, 7.362], [3.35, 10.414, 10.606], [6.098, 4.005, 17.542], [5.513, 8.206, 5.237], [7.593, 6.002, 13.847], [8.765, 9.824, 6.17], [5.03, 0.634, 8.179], [2.208, 0.648, 5.413], [2.344, 7.522, 11.081], [6.718, 9.792, 11.87], [5.634, 7.178, 8.85], [2.447, 6.379, 9.871], [8.476, 1.508, 9.764], [8.962, 6.721, 6.361], [4.852, 5.587, 13.592], [8.94, 5.704, 7.641], [10.147, 10.12, 5.325], [3.335, 5.288, 13.028], [7.987, 1.631, 8.156], [7.657, 6.452, 5.39], [0.04, 3.918, 8.798], [5.44, 9.821, 7.287], [5.764, 9.775, 5.68], [8.961, 4.293, 8.437], [3.645, 10.12, 16.439], [7.034, 8.332, 11.17], [0.54, 1.529, 8.496], [3.611, 1.467, 5.762], [2.461, 5.691, 5.249], [6.306, 5.858, 12.89], [8.666, 0.412, 7.359], [9.322, 1.466, 11.18], [1.766, 6.825, 7.496], [0.748, 10.463, 8.81], [6.324, 6.992, 7.434], [7.796, 4.308, 9.614], [3.651, 2.898, 10.883], [6.371, 1.542, 8.229], [6.106, 6.777, 5.829], [8.641, 8.096, 11.153], [8.414, 3.063, 7.507], [5.112, 5.533, 5.426], [3.341, 8.86, 11.129], [1.471, 6.856, 5.887], [6.439, 8.299, 9.678], [1.917, 10.495, 9.9], [4.819, 0.511, 5.085], [3.416, 3.978, 12.062], [8.879, 8.308, 6.766], [6.568, 4.64, 11.86], [3.632, 4.993, 7.472], [3.628, 3.132, 5.439], [2.811, 6.648, 12.343], [10.082, 9.485, 9.357], [9.981, 8.992, 10.893], [6.228, 7.246, 12.038], [1.202, 9.896, 5.832], [1.726, 8.403, 5.352], [6.297, 4.43, 10.285], [1.096, 9.805, 7.436], [4.09, 7.516, 8.515], [7.354, 10.024, 5.353], [0.196, 2.325, 10.946], [5.128, 3.252, 10.201], [0.865, 2.738, 9.534], [10.402, 6.494, 5.619], [4.097, 9.355, 24.481], [9.354, 9.35, 24.493], [5.244, 0.602, 24.915], [2.98, 9.334, 20.8], [2.773, 4.97, 16.453], [0.318, 2.35, 23.096], [2.134, 9.267, 13.891], [5.569, 5.854, 23.096], [5.24, 4.104, 24.91], [4.192, 4.096, 21.082], [4.093, 5.851, 24.48], [8.1, 2.35, 22.91], [5.731, 0.661, 19.584], [1.435, 0.602, 23.378], [1.106, 9.816, 16.454], [8.493, 7.258, 15.068], [9.494, 4.262, 20.718], [2.924, 5.842, 20.794], [0.321, 9.351, 23.098], [8.095, 5.853, 22.909], [1.663, 0.555, 21.247], [2.057, 7.614, 17.108], [4.316, 5.633, 19.116], [1.43, 7.6, 23.374], [9.092, 2.039, 14.417], [3.13, 2.316, 20.791], [6.85, 5.914, 19.364], [2.804, 0.606, 24.854], [8.408, 2.37, 20.81], [10.497, 7.596, 24.908], [8.272, 5.947, 20.827], [5.24, 7.602, 24.912], [2.174, 4.999, 14.116], [6.975, 4.089, 21.278], [8.058, 0.602, 24.872], [5.622, 7.577, 19.394], [4.094, 2.351, 24.483], [9.594, 0.521, 21.101], [2.843, 5.848, 22.891], [1.805, 7.614, 21.264], [1.431, 4.1, 23.376], [2.849, 9.362, 22.893], [6.88, 8.51, 14.494], [5.575, 9.355, 23.101], [5.668, 4.031, 19.662], [9.93, 8.454, 14.327], [2.8, 4.103, 24.849], [9.352, 2.347, 24.493], [0.315, 5.849, 23.093], [6.925, 7.625, 21.307], [8.055, 7.602, 24.866], [6.685, 4.102, 23.392], [10.497, 4.099, 24.91], [9.168, 0.958, 16.373], [2.847, 2.349, 22.892], [0.801, 8.096, 11.24], [2.801, 7.604, 24.843], [9.799, 2.157, 19.273], [8.359, 9.243, 20.779], [1.763, 5.616, 19.061], [9.349, 5.848, 24.492], [4.299, 9.572, 19.07], [8.054, 4.101, 24.866], [8.104, 9.359, 22.91], [0.482, 3.908, 19.313], [0.001, 0.599, 24.913], [0.647, 3.945, 17.164], [6.689, 0.603, 23.395], [6.997, 0.574, 21.211], [5.574, 2.352, 23.102], [6.684, 7.603, 23.393], [7.543, 6.222, 16.55], [3.045, 6.119, 17.718], [6.913, 9.203, 19.31], [4.522, 2.32, 19.265], [7.005, 2.36, 19.425], [4.228, 7.606, 20.785], [0.74, 9.683, 14.733], [1.647, 4.102, 21.163], [8.125, 3.493, 15.583], [9.728, 10.426, 11.641], [1.683, 2.222, 19.354], [0.19, 3.36, 14.632], [9.416, 10.044, 18.881], [10.261, 5.968, 15.498], [9.364, 7.55, 20.499], [6.4, 10.023, 13.7], [7.361, 0.825, 14.424], [8.661, 2.143, 12.492], [4.778, 10.348, 13.934], [8.93, 4.469, 18.211], [1.808, 9.785, 19.059], [4.233, 0.548, 21.056], [0.973, 4.66, 15.557], [6.72, 0.489, 17.56], [7.686, 4.507, 16.989], [0.415, 0.707, 19.762], [2.976, 9.137, 17.613], [0.131, 0.769, 14.134], [8.345, 8.75, 16.603], [8.341, 10.313, 17.409], [4.37, 7.638, 17.675]]}, "structure_after_r2SCAN": {"cell_angstrom": [10.5, 10.5, 30.0], "elements": "O O O Si O Si O Si O O O Si Si O Si O Si O O Si O O O Si Si O O O Si Si O Si O Si O Si O Si O Si O O Si O Si O O O O Si O O O O O O O O O O Si O Si O Si O O O O O Si O Hf Hf O Hf O O O O O O Hf O Hf Hf O Hf O Hf O O O O O Hf Hf Hf O O Hf O Hf O O O O Hf Hf O O O Hf O O O Hf O O Hf O O O Hf O O O O O O Hf O Hf O O O Hf O O Hf O O Hf O Ti O O O O Mo O O O O O O O O Mo O O O O O O Mo O Mo Ti Mo O O Mo O", "tags": "111010011010001111101001000000111001010101100100101101010011110010001110222112122122121111221112111212121121212122121122212221212111212212121221111111111111111111111111111111", "positions_angstrom": [[2.418, 3.047, 9.808], [3.536, 1.297, 11.454], [4.569, 0.041, 9.573], [3.048, 6.274, 8.317], [5.603, 5.728, 9.635], [3.704, 4.766, 5.852], [3.866, 1.414, 7.362], [3.352, 10.377, 10.617], [6.052, 3.763, 17.701], [5.513, 8.206, 5.237], [7.512, 5.864, 13.939], [8.765, 9.824, 6.17], [5.03, 0.634, 8.179], [2.208, 0.648, 5.413], [2.339, 7.483, 11.107], [6.736, 9.715, 11.925], [5.63, 7.154, 8.853], [2.462, 6.362, 9.878], [8.461, 1.494, 9.777], [8.962, 6.721, 6.361], [4.798, 5.549, 13.597], [8.94, 5.704, 7.641], [10.147, 10.12, 5.325], [3.266, 5.225, 13.084], [7.987, 1.631, 8.156], [7.657, 6.452, 5.39], [0.04, 3.918, 8.798], [5.44, 9.821, 7.287], [5.764, 9.775, 5.68], [8.961, 4.293, 8.437], [3.57, 9.847, 16.62], [7.05, 8.272, 11.195], [0.532, 1.513, 8.532], [3.611, 1.467, 5.762], [2.461, 5.691, 5.249], [6.267, 5.781, 12.919], [8.666, 0.412, 7.359], [9.303, 1.44, 11.201], [1.766, 6.825, 7.496], [0.751, 10.444, 8.819], [6.324, 6.992, 7.434], [7.784, 4.295, 9.612], [3.63, 2.866, 10.912], [6.371, 1.542, 8.229], [6.106, 6.777, 5.829], [8.657, 8.058, 11.148], [8.414, 3.063, 7.507], [5.112, 5.533, 5.426], [3.344, 8.823, 11.158], [1.471, 6.856, 5.887], [6.432, 8.256, 9.711], [1.923, 10.45, 9.904], [4.819, 0.511, 5.085], [3.378, 3.922, 12.108], [8.879, 8.308, 6.766], [6.54, 4.591, 11.862], [3.632, 4.993, 7.472], [3.628, 3.132, 5.439], [2.73, 6.575, 12.374], [10.083, 9.457, 9.347], [9.986, 8.966, 10.884], [6.27, 7.178, 12.075], [1.202, 9.896, 5.832], [1.726, 8.403, 5.352], [6.277, 4.397, 10.282], [1.096, 9.805, 7.436], [4.09, 7.516, 8.515], [7.354, 10.024, 5.353], [0.153, 2.335, 10.967], [5.096, 3.228, 10.214], [0.843, 2.734, 9.559], [10.402, 6.494, 5.619], [3.961, 9.076, 24.666], [9.218, 9.071, 24.678], [5.108, 0.323, 25.1], [2.827, 9.059, 20.982], [2.731, 4.784, 16.554], [0.182, 2.071, 23.281], [2.083, 9.095, 14.047], [5.433, 5.575, 23.281], [5.104, 3.826, 25.095], [4.066, 3.835, 21.249], [3.957, 5.572, 24.665], [7.964, 2.071, 23.095], [5.594, 0.384, 19.773], [1.299, 0.323, 23.563], [1.044, 9.591, 16.612], [8.438, 7.059, 15.197], [9.359, 4.012, 20.86], [2.791, 5.567, 20.97], [0.184, 9.072, 23.283], [7.959, 5.574, 23.094], [1.527, 0.296, 21.43], [1.905, 7.359, 17.315], [4.208, 5.374, 19.287], [1.294, 7.322, 23.559], [9.039, 1.884, 14.493], [2.995, 2.059, 20.967], [6.748, 5.647, 19.528], [2.668, 0.328, 25.039], [8.276, 2.113, 20.993], [10.361, 7.317, 25.093], [8.142, 5.687, 21.017], [5.103, 7.323, 25.096], [2.129, 4.904, 14.198], [6.843, 3.821, 21.452], [7.922, 0.323, 25.056], [5.488, 7.289, 19.58], [3.958, 2.072, 24.668], [9.456, 0.249, 21.282], [2.707, 5.569, 23.076], [1.67, 7.338, 21.441], [1.295, 3.821, 23.561], [2.713, 9.084, 23.078], [6.918, 8.392, 14.548], [5.439, 9.076, 23.286], [5.547, 3.76, 19.822], [9.915, 8.22, 14.467], [2.664, 3.824, 25.034], [9.216, 2.068, 24.678], [0.179, 5.57, 23.278], [6.776, 7.342, 21.487], [7.918, 7.323, 25.051], [6.549, 3.823, 23.577], [10.361, 3.82, 25.096], [9.048, 0.76, 16.492], [2.711, 2.07, 23.077], [0.803, 8.075, 11.243], [2.665, 7.325, 25.028], [9.671, 1.899, 19.464], [8.198, 8.979, 20.961], [1.656, 5.33, 19.228], [9.213, 5.569, 24.677], [4.129, 9.314, 19.247], [7.918, 3.822, 25.051], [7.968, 9.08, 23.095], [0.354, 3.642, 19.447], [-0.135, 0.32, 25.098], [0.604, 3.748, 17.263], [6.553, 0.324, 23.58], [6.859, 0.301, 21.396], [5.438, 2.073, 23.287], [6.548, 7.324, 23.578], [7.499, 6.004, 16.677], [2.932, 5.876, 17.884], [6.732, 8.934, 19.514], [4.395, 2.056, 19.446], [6.882, 2.08, 19.609], [4.083, 7.339, 20.957], [0.678, 9.478, 14.882], [1.512, 3.824, 21.333], [8.072, 3.308, 15.71], [9.745, 10.402, 11.629], [1.557, 1.956, 19.511], [0.176, 3.156, 14.713], [9.251, 9.811, 19.034], [10.202, 5.749, 15.606], [9.218, 7.304, 20.696], [6.378, 9.882, 13.753], [7.28, 0.731, 14.472], [8.656, 2.047, 12.558], [4.74, 10.117, 13.997], [8.885, 4.213, 18.345], [1.654, 9.523, 19.233], [4.097, 0.281, 21.236], [0.934, 4.464, 15.654], [6.602, 0.214, 17.728], [7.628, 4.29, 17.135], [0.28, 0.441, 19.948], [2.842, 8.89, 17.781], [0.006, 0.538, 14.267], [8.276, 8.545, 16.715], [8.24, 10.107, 17.533], [4.231, 7.396, 17.848]]}, "run_times": ["melt and quench of 2 cells with the learned potential PET-MAD, 64 runs (174 atoms): 2,381 to 6,620 s each on 4 vCPUs (AMD EPYC, Intel Xeon).", "r²SCAN relaxation, 127 runs (174 atoms): 99 to 1,526 s each on 16 vCPUs (AMD EPYC, Intel Xeon).", "HSE06 single point, 4 runs (174 atoms): 614 to 946 s each on 16 vCPUs (AMD EPYC, Intel Xeon)."]}